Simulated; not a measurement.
{"material": "amorphous Ge₃₃Te₄₇Se₂₀", "nominal_atomic_percent": {"Ge": 33.0, "Se": 20.0, "Te": 47.0}, "how_its_cells_were_made": "A learned potential (a NEP) cooled 6 melts of about 100 atoms (starting temperature 1200 K) at 0.7 K/ps, under 0.3 GPa, and another, PET-MAD, annealed them. VASP, in r²SCAN+rVV10 without spin, then relaxed each glass's atoms and volume at 0 K. The melts were cooled under a load, which was chosen to bring six trial glasses near their measured densities. So fast a quench leaves more disorder than a real glass has, and the composition may really crystallise or unmix.", "cell": "Number 6 of 6. One cell's values scatter about the glass's.", "atoms_in_the_cell": {"Ge": 33, "Se": 20, "Te": 47}, "structure": {"method": "A learned potential's quench, last relaxed in r²SCAN+rVV10 by our DFT code.", "cubic_cell_side_angstrom": 14.728, "positions_angstrom": {"Ge": [[11.21, 4.54, 13.79], [8.3, 0.1, 4.88], [6.65, 12.02, 10.72], [6.05, 2.9, 9.61], [10.08, 3.33, 5.82], [11.94, 0.24, 3.95], [4.0, 4.12, 8.63], [4.13, 12.36, 1.26], [14.16, 10.61, 7.16], [2.6, 0.91, 1.06], [12.51, 11.41, 3.07], [1.08, 1.53, 8.03], [3.55, 14.24, 9.82], [13.34, 9.08, 3.76], [10.08, 7.95, 2.26], [0.63, 7.17, 6.81], [5.19, 12.76, 4.47], [13.86, 13.97, 12.01], [0.9, 7.11, 0.33], [11.52, 10.85, 9.84], [1.8, 11.19, 4.32], [3.57, 2.55, 12.27], [6.42, 10.41, 13.81], [7.16, 6.74, 4.35], [8.97, 11.73, 3.13], [4.23, 8.22, 8.24], [7.3, 6.93, 7.94], [12.94, 1.39, 0.1], [9.29, 5.11, 10.72], [14.01, 10.8, 12.82], [5.02, 6.98, 1.03], [13.41, 3.24, 5.76], [4.99, 0.39, 3.53]], "Se": [[6.58, 1.76, 4.61], [13.12, 3.78, 0.27], [7.29, 12.76, 5.58], [3.02, 2.49, 7.09], [11.47, 4.37, 11.42], [11.86, 2.83, 3.94], [1.59, 13.98, 8.53], [3.0, 0.21, 12.06], [14.36, 1.09, 6.17], [0.07, 0.91, 13.41], [5.58, 11.2, 2.69], [6.95, 9.81, 11.56], [12.37, 12.57, 13.33], [0.77, 12.26, 11.62], [2.97, 1.69, 3.48], [13.53, 0.2, 2.02], [14.55, 12.12, 5.32], [11.92, 4.01, 7.41], [7.02, 5.26, 6.24], [12.9, 12.17, 8.42]], "Te": [[3.34, 7.11, 13.83], [5.66, 6.68, 9.93], [10.62, 0.81, 13.76], [2.52, 4.4, 10.76], [14.23, 6.27, 9.06], [1.23, 7.66, 10.75], [5.28, 0.04, 0.9], [6.11, 3.07, 12.23], [12.86, 8.51, 6.32], [0.19, 9.8, 0.27], [11.41, 7.09, 14.51], [5.66, 4.28, 1.33], [7.96, 6.18, 12.74], [1.66, 9.82, 8.22], [9.96, 8.13, 12.39], [10.7, 10.38, 1.24], [6.44, 9.19, 6.94], [8.6, 3.1, 9.14], [12.66, 0.53, 10.07], [4.23, 11.72, 9.85], [7.21, 8.39, 0.63], [14.56, 2.52, 10.09], [9.87, 6.78, 8.66], [9.52, 14.59, 2.57], [1.81, 12.92, 2.31], [8.77, 8.83, 4.61], [10.29, 12.7, 11.19], [8.15, 5.09, 2.58], [9.4, 9.81, 8.7], [3.31, 6.11, 6.91], [8.07, 12.34, 14.39], [8.52, 12.62, 8.92], [1.24, 8.73, 3.62], [14.7, 6.1, 12.75], [3.79, 4.46, 3.58], [2.83, 3.38, 14.67], [3.62, 11.57, 6.18], [10.74, 11.44, 5.12], [3.9, 11.11, 13.77], [6.92, 13.96, 12.46], [12.37, 6.76, 3.03], [5.79, 0.39, 8.85], [12.82, 9.1, 11.22], [0.33, 5.08, 4.94], [4.59, 7.28, 3.67], [9.94, 0.7, 6.74], [9.28, 3.01, 14.67]]}}, "density": {"method": "The volume that VASP's r²SCAN+rVV10 gave after the learned potential's quench.", "known_error": "It was about 4% under the measured density in 32 chalcogenide glasses and films.", "g_per_cm3": 5.18}, "thermal_conductivity": {"method": "Calculated by the harmonic theory of Allen and Feldman, in r²SCAN+rVV10 without spin, by our plane-wave PAW DFT code. That relaxed the cell's atoms again at its volume, to 0.003 eV/Å, and found its force constants by perturbation theory, at 300 eV and Γ. They were interpolated to 4×4×4 wavevectors. The long-ranged forces of the Born charges are left out in this cell, where the filled and empty levels at that k-point, which may be a defect's, lie within 0.5 eV, and the levels there are smeared by 0.05 eV. A mode's diffusivity sums its couplings to the others by the heat flux, and we gave that sum's delta function a Gaussian's standard deviation of 0.32 meV, which is four spacings of the lower half of the modes. The modes have Bose–Einstein statistics, and the structure is frozen at every temperature. Anharmonicity, the long free paths of sound waves, any electrons' heat and a film's interfaces are left out.", "known_error": "It usually reads low, and it failed its check on changes. For about 35 chalcogenide glasses and films at room temperature, it gave a median of about 0.75 of the measured value, and 0.6 to 1.15 for eight in ten. Most bulk selenides read about 0.7, as did Ge₂Sb₂Te₅, the best-measured film, while one laboratory's films and two Te-rich glasses mostly read high. It followed the changes among bulk Ge–Ga–Se glasses, but among like tellurides it did worse than assuming none. Other temperatures are unchecked, and many such glasses soften or crystallise below 600 K.", "at_300_k_w_per_m_k": 0.138, "along_x_y_and_z_at_300_k_w_per_m_k": [0.147, 0.135, 0.132], "by_temperature_w_per_m_k": {"100 K": 0.129, "150 K": 0.134, "200 K": 0.137, "250 K": 0.138, "300 K": 0.138, "400 K": 0.139, "500 K": 0.139, "600 K": 0.139}}, "run_times": ["r²SCAN+rVV10 relaxation, perturbation theory and Allen–Feldman sums in our DFT code (100 atoms): 1,290 s on 16 vCPUs (AMD EPYC)."]}